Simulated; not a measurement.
{"material": "amorphous Zr₅₃Sr₄₇ oxynitride with 17% N", "family": "amorphous high-κ oxides", "design": {"base": "Zr", "second": "Sr", "second_percent": 47, "third": null, "third_percent": 0, "fourth": null, "fourth_percent": 0, "nitrogen": 17}, "nominal_atomic_percent": {"N": 9.95, "O": 48.56, "Sr": 19.5, "Zr": 21.99}, "method": "One cell of this glass, which learned potentials quenched from the melt and DFT then relaxed. One cell's values scatter about the glass's. Springs kept the hot anions from pairing. So fast a quench leaves more disorder than a real glass has, and the composition may really crystallise or unmix. VASP then calculated the cells in r²SCAN+rVV10 at one k-point, without spin. A learned potential proposes how the ions follow a strain or a field, and directions in which it slides are pinned. That can leave one cell's modulus a fifth too high. The moduli are Voigt's averages, an upper bound. Neighbours are counted within 1.32 times the cation's usual distance to its three nearest anions, and their means are over the cations. The mean bond length averages each kind of bond's median. The formation energy is from the elements' crystals and molecules, with no correction. The electrons' responses are plain r²SCAN's. The spectrum is of independent electrons on a finer mesh, with the empty bands raised by HSE06's shift. Tauc's line is fitted where α is 30,000 to 200,000 per cm, and no gap is given where it ends well below the cells' lowest transitions. The index is at 633 nm, from ε∞ in a finite field, with that spectrum's dispersion.", "check_against_measurements": {"summary": "Against measurements on dense films and bulk glasses of oxides and oxynitrides, this method's mean error, and its root-mean-square error in a change, were: density 1% low and 5% (45 cases); Young's modulus 18% low and 21% (29 cases); index 1% high and 3% (34 cases); dielectric constant κ 3% low and 37% (76 cases); Tauc gap 13% low and 23% (31 cases, and 1 with no value). Over amorphous materials of all sorts, they were 1% high and 2% for 50 bond lengths, and 1% high and 13% for 53 coordination numbers. No formation energy or thermal conductivity was compared.", "properties": {"density": {"bar": "met", "least_change_taken_as_resolved": "12%"}, "Young's modulus": {"bar": "missed, with an error in a change of 21% (23% among films), against a bar of 11% and 64% for predicting no change", "least_change_taken_as_resolved": "26%"}, "refractive index": {"bar": "missed, with an error in a change of 4.1% among films, against a bar of 3.5% and 19% for predicting no change", "least_change_taken_as_resolved": "7%"}, "dielectric constant κ": {"bar": "missed, with an error in a change of 37% (45% among films), against a bar of 15% and 90% for predicting no change", "least_change_taken_as_resolved": "57%"}, "Tauc gap": {"bar": "missed, with an error in a change of 23%, against a bar of 9% and 39% for predicting no change", "least_change_taken_as_resolved": "26%"}, "mean bond length": {"bar": "missed, with an error in a change of 2.7% among films, against a bar of 2% and 22% for predicting no change", "least_change_taken_as_resolved": "4%"}, "mean coordination number": {"bar": "missed, with an error in a change of 13% (15% among films), against a bar of 10% and 69% for predicting no change", "least_change_taken_as_resolved": "17%"}}}, "known_limit": "In the comparison with measurements, five of nine films with much La or Zr had a calculated κ of 1.6 to 1.8 times the measured one, though two of LaLuO₃ had a third too little. So a rise in κ that comes from adding either may not be real.", "atoms_in_the_cell": {"N": 10, "O": 48, "Sr": 19, "Zr": 22}, "density_g_per_cm3": 4.799, "youngs_modulus_gpa": 79.002, "mean_coordination": 5.732, "mean_bond_length_angstrom": 2.32, "formation_energy_ev_per_atom": -3.091, "bulk_modulus_gpa": 76.072, "shear_modulus_gpa": 29.769, "failures": [], "structure_from_the_learned_potential": {"cubic_cell_side_angstrom": 11.68, "positions_angstrom": {"N": [[11.008, 9.157, 1.571], [7.646, 1.819, 11.014], [5.136, 0.344, 0.225], [9.05, 7.566, 9.571], [9.592, 0.24, 1.972], [9.452, 9.667, 4.069], [5.763, 0.791, 3.315], [8.719, 0.839, 5.017], [6.372, 0.857, 8.664], [5.858, 7.833, 4.163]], "O": [[2.998, 9.495, 10.517], [11.45, 1.211, 5.378], [0.016, 10.452, 6.909], [5.505, 3.754, 0.651], [7.732, 2.102, 2.133], [2.032, 0.276, 0.13], [10.821, 1.57, 10.908], [4.044, 2.856, 2.607], [9.799, 4.627, 4.852], [2.868, 10.474, 2.322], [2.881, 2.118, 9.255], [6.285, 6.78, 10.119], [2.672, 10.428, 7.235], [3.522, 5.752, 3.84], [5.99, 4.089, 3.729], [8.461, 10.444, 11.109], [9.017, 4.328, 9.989], [3.651, 5.77, 9.221], [10.512, 6.026, 7.349], [7.402, 6.551, 7.275], [3.135, 5.681, 1.072], [6.225, 10.72, 6.028], [11.503, 9.363, 9.816], [0.092, 5.621, 10.635], [3.009, 8.386, 4.942], [7.234, 10.075, 2.454], [8.967, 1.439, 8.056], [11.523, 7.902, 5.599], [0.655, 2.707, 2.825], [9.983, 3.656, 0.874], [0.623, 10.145, 4.315], [4.959, 5.16, 6.437], [6.009, 6.263, 1.588], [8.068, 8.03, 0.823], [0.958, 4.727, 6.015], [0.885, 0.074, 9.074], [1.266, 3.29, 11.387], [6.127, 9.719, 9.941], [8.961, 10.513, 6.978], [4.684, 8.829, 1.288], [3.529, 1.95, 5.571], [6.049, 4.059, 9.053], [4.86, 7.721, 7.198], [8.394, 3.974, 7.545], [0.15, 6.561, 3.331], [1.378, 8.151, 7.882], [0.13, 3.188, 8.836], [6.452, 2.242, 6.059]], "Sr": [[10.461, 8.514, 7.76], [0.79, 0.207, 2.325], [4.588, 10.406, 4.12], [10.44, 2.978, 6.872], [4.925, 10.034, 7.94], [10.136, 2.627, 3.562], [2.545, 7.739, 2.618], [7.38, 4.687, 5.545], [7.538, 4.951, 0.198], [4.114, 7.316, 11.106], [1.292, 5.604, 8.356], [10.845, 7.663, 11.286], [4.638, 2.595, 7.702], [0.757, 4.691, 1.558], [10.131, 11.427, 9.358], [7.598, 8.744, 5.747], [3.643, 3.911, 10.8], [1.613, 0.924, 6.931], [2.186, 3.513, 4.351]], "Zr": [[9.24, 1.766, 0.589], [1.562, 9.837, 9.111], [7.652, 2.69, 9.062], [10.338, 11.153, 5.441], [5.206, 2.323, 4.46], [4.467, 6.915, 5.321], [8.855, 5.787, 8.445], [7.543, 8.374, 10.53], [11.269, 5.869, 5.265], [7.826, 0.266, 3.302], [4.673, 4.877, 2.309], [5.432, 6.003, 8.267], [6.655, 0.0, 10.515], [11.106, 8.685, 3.542], [1.474, 9.18, 6.073], [1.371, 1.539, 10.391], [3.588, 10.694, 0.512], [10.992, 3.808, 10.541], [9.162, 9.973, 1.432], [5.745, 1.894, 1.459], [6.347, 8.165, 2.191], [7.521, 0.479, 6.742]]}}, "structure_relaxed_by_dft": {"cubic_cell_side_angstrom": 11.659, "positions_angstrom": {"N": [[11.086, 9.178, 1.585], [7.661, 1.794, 10.959], [5.128, 0.364, 0.221], [9.048, 7.587, 9.55], [9.604, 0.252, 1.991], [9.448, 9.567, 4.001], [5.726, 0.812, 3.313], [8.701, 0.807, 4.973], [6.355, 0.836, 8.63], [5.853, 7.771, 4.151]], "O": [[2.996, 9.457, 10.526], [11.414, 1.199, 5.349], [0.008, 10.451, 6.91], [5.478, 3.771, 0.642], [7.708, 2.107, 2.09], [2.04, 0.284, 0.134], [10.82, 1.56, 10.887], [4.009, 2.885, 2.603], [9.768, 4.627, 4.844], [2.855, 10.448, 2.332], [2.846, 2.14, 9.226], [6.336, 6.732, 10.09], [2.667, 10.432, 7.248], [3.472, 5.728, 3.839], [5.98, 4.106, 3.7], [8.451, 10.416, 11.135], [8.981, 4.328, 9.977], [3.652, 5.776, 9.219], [10.487, 6.005, 7.347], [7.39, 6.528, 7.237], [3.115, 5.707, 1.064], [6.215, 10.683, 6.015], [11.479, 9.347, 9.804], [0.07, 5.63, 10.607], [3.002, 8.378, 4.932], [7.211, 10.074, 2.465], [8.945, 1.432, 8.003], [11.538, 7.88, 5.607], [0.628, 2.713, 2.804], [9.959, 3.651, 0.863], [0.61, 10.142, 4.336], [4.922, 5.126, 6.422], [5.96, 6.288, 1.512], [8.117, 7.985, 0.866], [0.947, 4.681, 6.02], [0.875, 0.076, 9.069], [1.254, 3.308, 11.365], [6.111, 9.673, 9.943], [8.952, 10.478, 6.931], [4.693, 8.841, 1.304], [3.508, 1.912, 5.552], [6.016, 4.033, 9.007], [4.861, 7.705, 7.183], [8.382, 3.974, 7.534], [0.142, 6.517, 3.341], [1.395, 8.137, 7.881], [0.105, 3.19, 8.814], [6.438, 2.238, 6.044]], "Sr": [[10.468, 8.492, 7.747], [0.781, 0.191, 2.313], [4.575, 10.396, 4.116], [10.419, 2.988, 6.844], [4.919, 10.022, 7.933], [10.1, 2.632, 3.54], [2.544, 7.757, 2.588], [7.373, 4.683, 5.53], [7.544, 4.933, 0.229], [4.179, 7.3, 11.101], [1.302, 5.601, 8.357], [10.826, 7.675, 11.293], [4.606, 2.569, 7.684], [0.753, 4.708, 1.551], [10.105, 11.396, 9.314], [7.572, 8.696, 5.751], [3.626, 3.915, 10.776], [1.587, 0.94, 6.933], [2.164, 3.49, 4.332]], "Zr": [[9.242, 1.746, 0.576], [1.568, 9.823, 9.117], [7.621, 2.679, 9.017], [10.335, 11.102, 5.396], [5.176, 2.354, 4.46], [4.439, 6.881, 5.312], [8.821, 5.793, 8.448], [7.554, 8.363, 10.557], [11.251, 5.85, 5.282], [7.776, 0.296, 3.267], [4.654, 4.903, 2.299], [5.424, 5.987, 8.247], [6.646, 11.647, 10.498], [11.144, 8.628, 3.539], [1.488, 9.182, 6.081], [1.353, 1.54, 10.39], [3.588, 10.666, 0.52], [10.962, 3.81, 10.522], [9.208, 9.945, 1.516], [5.698, 1.912, 1.459], [6.356, 8.158, 2.195], [7.513, 0.467, 6.705]]}}, "run_times": ["melt and quench on the learned potential PET-MAD-S 1.6 (with VASP's single points, to correct its pressure), 6 runs (99 to 101 atoms): 7,307 to 9,770 s each on 4 vCPUs (AMD EPYC).", "r²SCAN+rVV10 relaxation in VASP, 6 runs (99 to 101 atoms): 874 to 2,184 s each on 16 vCPUs (AMD EPYC, Intel Xeon).", "r²SCAN response to a field in VASP, 4 runs (99 to 101 atoms): 1,219 to 2,799 s each on 16 vCPUs (AMD EPYC, Intel Xeon).", "r²SCAN+rVV10 force constants in VASP, 4 runs (99 to 101 atoms): 681 to 936 s each on 16 vCPUs (AMD EPYC, Intel Xeon).", "r²SCAN+rVV10 elastic constants in VASP, 6 runs (99 to 101 atoms): 922 to 2,105 s each on 16 vCPUs (AMD EPYC, Intel Xeon).", "HSE06 levels in VASP, 4 runs (99 to 101 atoms): 349 to 664 s each on 16 vCPUs (AMD EPYC, Intel Xeon).", "r²SCAN optical spectrum in VASP, 4 runs (99 to 101 atoms): 1,043 to 1,577 s each on 16 vCPUs (AMD EPYC, Intel Xeon)."]}